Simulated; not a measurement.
{"series": "A molecule breaks one of a surface atom's bonds (the etchant: H₂O; the proton's relay: none; the surface: β-Si₃N₄(0001) with 6.0 F and 6.0 NH per nm²; the site: 1; the atom's end groups at first: F; the kind of bond: one to the solid; the earlier steps' gas: HF)", "what_changes": "the number of earlier steps on that atom, and where an atom has unlike bonds the one that breaks", "about": "These values are gathered from the members' own records, and the series may have further members that aren't given here. A pair of members is compared in the methods that have both. The methods disagree on it if two put it in opposite orders, each by more than any stated margin, and it's otherwise too close to tell if one is within that margin. Signs are counted likewise. A percentage is null where the mean size is within the margin. Agreement between methods doesn't show that they're right.", "quantities": [{"quantity": "the barrier from the lowest earlier minimum on the surface to the saddle, in eV", "methods_and_checks": ["Plane-wave PAW DFT on slabs in VASP 6.6.1, with no zero-point terms. A learned potential proposed the structures, r²SCAN+rVV10 converged them, and any other method is a single point on those. Where 17 saddles from the same search were set against experiments, mostly for small molecules on silicon and metals, r²SCAN+rVV10's energy from the gas was off by 0.38 eV on average (70% of their mean size), and too low in 16. Against seven measured activation energies of eliminations from silanes, halodisilanes and germanes in the gas, r²SCAN+rVV10 with zero-point terms was off by 0.18 eV on average (8%), and missed our mark on the changes between like reactions (0.28 eV off, or about 100% of their mean size). On those molecules ωB97M-V (7%) and CCSD(T) (5%) met our marks. The highest step of one atom's removal didn't predict the measured activation energies of eight whole etches of Si and SiO₂, and missed our mark. Three of those, all by halogens or their atoms, had a stage for which no path to a stable product was found, and the other five were off by 0.8 eV on average (about 80%). These checks, and any counts of repeated searches, are from calculations in our DFT code, another code. The quickest 26 of 28 steps that were searched afresh in both codes had the same sort of outcome, though in one a search found only a part of the path. Their r²SCAN+rVV10 barriers and other energies differed by a mean 0.018 eV (under 2%), and by at most 0.05 eV but for two reaction energies (0.13 and 0.28 eV), whose searches probably found different products. The other 2 weren't compared. RPBE has no dispersion term, so can put a state that dispersion binds, as it does a large adsorbed molecule, far too high. The methods' agreement is therefore also counted without it. A value “on a cluster” is a hybrid's on the slab, corrected to the named method on a cluster that is cut from it, and so isn't independent of that hybrid's."], "members": [{"member": "0, (*N)₂(*NH)SiF, bond to *N (a back bond)", "note": "Its own record lists a doubt.", "r²SCAN+rVV10": 1.74, "CCSD(T) on a cluster": 1.92, "HSE06-D3(BJ)": 1.83, "rev-vdW-DF2": 1.68, "RPBE": 1.92, "ωB97M-V on a cluster": 1.86}, {"member": "0, (*N)₂(*NH)SiF, bond to *NH (a back bond)", "note": "Its own record lists a doubt. The bond may stay as a dative one, so this is an addition across it.", "r²SCAN+rVV10": 1.62, "CCSD(T) on a cluster": 1.83, "HSE06-D3(BJ)": 1.71, "rev-vdW-DF2": 1.57, "RPBE": 1.94, "ωB97M-V on a cluster": 1.77}, {"member": "1, (*N)₂SiF₂, bond to *N (a back bond)", "note": "Its own record lists a doubt. DFT also followed a path whose top lies 0.30 eV lower. It was passed over for a side reaction or for its product, so there may be an easier way. In its product the site's dative bond has parted too.", "r²SCAN+rVV10": 1.09, "CCSD(T) on a cluster": 1.25, "HSE06-D3(BJ)": 1.18, "rev-vdW-DF2": 1.1, "RPBE": 1.43, "ωB97M-V on a cluster": 1.23}, {"member": "2, (*N)SiF₃, bond to *N (a back bond)", "note": "Its own record lists a doubt.", "r²SCAN+rVV10": 1.41, "CCSD(T) on a cluster": 1.67, "HSE06-D3(BJ)": 1.52, "rev-vdW-DF2": 1.35, "RPBE": 1.44, "ωB97M-V on a cluster": 1.58}], "agreement": {"margin": 0.03, "all methods but CCSD(T) on a cluster and RPBE and ωB97M-V on a cluster": {"on_each_member's_sign": {"agree": 4, "disagree": 0}, "on_each_pair's_order": {"agree": 6, "disagree": 0}}, "all methods": {"on_each_member's_sign": {"agree": 4, "disagree": 0}, "on_each_pair's_order": {"agree": 4, "disagree": 0, "too_close_to_tell": 2}}, "HSE06-D3(BJ) against r²SCAN+rVV10": {"on_each_member's_sign": {"agree": 4, "disagree": 0}, "on_each_pair's_order": {"agree": 6, "disagree": 0}, "mean_difference": 0.095, "mean_absolute_difference_as_percent_of_the_mean_size": 6.5, "mean_absolute_difference_in_changes_between_members_as_percent_of_their_mean_size": 2.8}, "rev-vdW-DF2 against r²SCAN+rVV10": {"on_each_member's_sign": {"agree": 4, "disagree": 0}, "on_each_pair's_order": {"agree": 6, "disagree": 0}, "mean_difference": -0.04, "mean_absolute_difference_as_percent_of_the_mean_size": 3.1, "mean_absolute_difference_in_changes_between_members_as_percent_of_their_mean_size": 10.2}, "CCSD(T) on a cluster against r²SCAN+rVV10": {"on_each_member's_sign": {"agree": 4, "disagree": 0}, "on_each_pair's_order": {"agree": 6, "disagree": 0}, "mean_difference": 0.202, "mean_absolute_difference_as_percent_of_the_mean_size": 13.8, "mean_absolute_difference_in_changes_between_members_as_percent_of_their_mean_size": 15.3}, "RPBE against r²SCAN+rVV10": {"on_each_member's_sign": {"agree": 4, "disagree": 0}, "on_each_pair's_order": {"agree": 4, "disagree": 0, "too_close_to_tell": 2}, "mean_difference": 0.217, "mean_absolute_difference_as_percent_of_the_mean_size": 14.8, "mean_absolute_difference_in_changes_between_members_as_percent_of_their_mean_size": 49.5}, "ωB97M-V on a cluster against r²SCAN+rVV10": {"on_each_member's_sign": {"agree": 4, "disagree": 0}, "on_each_pair's_order": {"agree": 6, "disagree": 0}, "mean_difference": 0.145, "mean_absolute_difference_as_percent_of_the_mean_size": 9.9, "mean_absolute_difference_in_changes_between_members_as_percent_of_their_mean_size": 7.4}}}, {"quantity": "the largest rise on the whole way from the reactants to the products, any desorption included, in eV", "methods_and_checks": ["Plane-wave PAW DFT on slabs in VASP 6.6.1, with no zero-point terms. A learned potential proposed the structures, r²SCAN+rVV10 converged them, and any other method is a single point on those. Where 17 saddles from the same search were set against experiments, mostly for small molecules on silicon and metals, r²SCAN+rVV10's energy from the gas was off by 0.38 eV on average (70% of their mean size), and too low in 16. Against seven measured activation energies of eliminations from silanes, halodisilanes and germanes in the gas, r²SCAN+rVV10 with zero-point terms was off by 0.18 eV on average (8%), and missed our mark on the changes between like reactions (0.28 eV off, or about 100% of their mean size). On those molecules ωB97M-V (7%) and CCSD(T) (5%) met our marks. The highest step of one atom's removal didn't predict the measured activation energies of eight whole etches of Si and SiO₂, and missed our mark. Three of those, all by halogens or their atoms, had a stage for which no path to a stable product was found, and the other five were off by 0.8 eV on average (about 80%). These checks, and any counts of repeated searches, are from calculations in our DFT code, another code. The quickest 26 of 28 steps that were searched afresh in both codes had the same sort of outcome, though in one a search found only a part of the path. Their r²SCAN+rVV10 barriers and other energies differed by a mean 0.018 eV (under 2%), and by at most 0.05 eV but for two reaction energies (0.13 and 0.28 eV), whose searches probably found different products. The other 2 weren't compared. RPBE has no dispersion term, so can put a state that dispersion binds, as it does a large adsorbed molecule, far too high. The methods' agreement is therefore also counted without it. A value “on a cluster” is a hybrid's on the slab, corrected to the named method on a cluster that is cut from it, and so isn't independent of that hybrid's."], "members": [{"member": "0, (*N)₂(*NH)SiF, bond to *N (a back bond)", "note": "Its own record lists a doubt.", "r²SCAN+rVV10": 1.74, "CCSD(T) on a cluster": 1.92, "HSE06-D3(BJ)": 1.83, "rev-vdW-DF2": 1.68, "RPBE": 1.92, "ωB97M-V on a cluster": 1.86}, {"member": "0, (*N)₂(*NH)SiF, bond to *NH (a back bond)", "note": "Its own record lists a doubt. The bond may stay as a dative one, so this is an addition across it.", "r²SCAN+rVV10": 1.62, "CCSD(T) on a cluster": 1.83, "HSE06-D3(BJ)": 1.71, "rev-vdW-DF2": 1.57, "RPBE": 1.94, "ωB97M-V on a cluster": 1.77}, {"member": "1, (*N)₂SiF₂, bond to *N (a back bond)", "note": "Its own record lists a doubt. In its product the site's dative bond has parted too.", "r²SCAN+rVV10": 1.09, "CCSD(T) on a cluster": 1.25, "HSE06-D3(BJ)": 1.18, "rev-vdW-DF2": 1.1, "RPBE": 1.43, "ωB97M-V on a cluster": 1.23}, {"member": "2, (*N)SiF₃, bond to *N (a back bond)", "note": "Its own record lists a doubt.", "r²SCAN+rVV10": 1.41, "CCSD(T) on a cluster": 1.67, "HSE06-D3(BJ)": 1.52, "rev-vdW-DF2": 1.35, "RPBE": 1.44, "ωB97M-V on a cluster": 1.58}], "agreement": {"margin": 0.03, "all methods but CCSD(T) on a cluster and RPBE and ωB97M-V on a cluster": {"on_each_member's_sign": {"agree": 4, "disagree": 0}, "on_each_pair's_order": {"agree": 6, "disagree": 0}}, "all methods": {"on_each_member's_sign": {"agree": 4, "disagree": 0}, "on_each_pair's_order": {"agree": 4, "disagree": 0, "too_close_to_tell": 2}}, "HSE06-D3(BJ) against r²SCAN+rVV10": {"on_each_member's_sign": {"agree": 4, "disagree": 0}, "on_each_pair's_order": {"agree": 6, "disagree": 0}, "mean_difference": 0.095, "mean_absolute_difference_as_percent_of_the_mean_size": 6.5, "mean_absolute_difference_in_changes_between_members_as_percent_of_their_mean_size": 2.8}, "rev-vdW-DF2 against r²SCAN+rVV10": {"on_each_member's_sign": {"agree": 4, "disagree": 0}, "on_each_pair's_order": {"agree": 6, "disagree": 0}, "mean_difference": -0.04, "mean_absolute_difference_as_percent_of_the_mean_size": 3.1, "mean_absolute_difference_in_changes_between_members_as_percent_of_their_mean_size": 10.2}, "CCSD(T) on a cluster against r²SCAN+rVV10": {"on_each_member's_sign": {"agree": 4, "disagree": 0}, "on_each_pair's_order": {"agree": 6, "disagree": 0}, "mean_difference": 0.202, "mean_absolute_difference_as_percent_of_the_mean_size": 13.8, "mean_absolute_difference_in_changes_between_members_as_percent_of_their_mean_size": 15.3}, "RPBE against r²SCAN+rVV10": {"on_each_member's_sign": {"agree": 4, "disagree": 0}, "on_each_pair's_order": {"agree": 4, "disagree": 0, "too_close_to_tell": 2}, "mean_difference": 0.217, "mean_absolute_difference_as_percent_of_the_mean_size": 14.8, "mean_absolute_difference_in_changes_between_members_as_percent_of_their_mean_size": 49.5}, "ωB97M-V on a cluster against r²SCAN+rVV10": {"on_each_member's_sign": {"agree": 4, "disagree": 0}, "on_each_pair's_order": {"agree": 6, "disagree": 0}, "mean_difference": 0.145, "mean_absolute_difference_as_percent_of_the_mean_size": 9.9, "mean_absolute_difference_in_changes_between_members_as_percent_of_their_mean_size": 7.4}}}, {"quantity": "the saddle's energy from the gas, in eV", "methods_and_checks": ["Plane-wave PAW DFT on slabs in VASP 6.6.1, with no zero-point terms. A learned potential proposed the structures, r²SCAN+rVV10 converged them, and any other method is a single point on those. Where 17 saddles from the same search were set against experiments, mostly for small molecules on silicon and metals, r²SCAN+rVV10's energy from the gas was off by 0.38 eV on average (70% of their mean size), and too low in 16. Against seven measured activation energies of eliminations from silanes, halodisilanes and germanes in the gas, r²SCAN+rVV10 with zero-point terms was off by 0.18 eV on average (8%), and missed our mark on the changes between like reactions (0.28 eV off, or about 100% of their mean size). On those molecules ωB97M-V (7%) and CCSD(T) (5%) met our marks. The highest step of one atom's removal didn't predict the measured activation energies of eight whole etches of Si and SiO₂, and missed our mark. Three of those, all by halogens or their atoms, had a stage for which no path to a stable product was found, and the other five were off by 0.8 eV on average (about 80%). These checks, and any counts of repeated searches, are from calculations in our DFT code, another code. The quickest 26 of 28 steps that were searched afresh in both codes had the same sort of outcome, though in one a search found only a part of the path. Their r²SCAN+rVV10 barriers and other energies differed by a mean 0.018 eV (under 2%), and by at most 0.05 eV but for two reaction energies (0.13 and 0.28 eV), whose searches probably found different products. The other 2 weren't compared. RPBE has no dispersion term, so can put a state that dispersion binds, as it does a large adsorbed molecule, far too high. The methods' agreement is therefore also counted without it. A value “on a cluster” is a hybrid's on the slab, corrected to the named method on a cluster that is cut from it, and so isn't independent of that hybrid's."], "members": [{"member": "0, (*N)₂(*NH)SiF, bond to *N (a back bond)", "note": "Its own record lists a doubt.", "r²SCAN+rVV10": 1.29, "CCSD(T) on a cluster": 1.56, "HSE06-D3(BJ)": 1.44, "rev-vdW-DF2": 1.29, "RPBE": 1.86, "ωB97M-V on a cluster": 1.48}, {"member": "0, (*N)₂(*NH)SiF, bond to *NH (a back bond)", "note": "Its own record lists a doubt. The bond may stay as a dative one, so this is an addition across it.", "r²SCAN+rVV10": 1.17, "CCSD(T) on a cluster": 1.47, "HSE06-D3(BJ)": 1.32, "rev-vdW-DF2": 1.18, "RPBE": 1.89, "ωB97M-V on a cluster": 1.4}, {"member": "1, (*N)₂SiF₂, bond to *N (a back bond)", "note": "Its own record lists a doubt. In its product the site's dative bond has parted too.", "r²SCAN+rVV10": 0.66, "CCSD(T) on a cluster": 0.88, "HSE06-D3(BJ)": 0.81, "rev-vdW-DF2": 0.72, "RPBE": 1.33, "ωB97M-V on a cluster": 0.85}, {"member": "2, (*N)SiF₃, bond to *N (a back bond)", "note": "Its own record lists a doubt.", "r²SCAN+rVV10": 0.92, "CCSD(T) on a cluster": 1.25, "HSE06-D3(BJ)": 1.07, "rev-vdW-DF2": 0.91, "RPBE": 1.33, "ωB97M-V on a cluster": 1.15}], "agreement": {"margin": 0.03, "all methods but CCSD(T) on a cluster and RPBE and ωB97M-V on a cluster": {"on_each_member's_sign": {"agree": 4, "disagree": 0}, "on_each_pair's_order": {"agree": 6, "disagree": 0}}, "all methods": {"on_each_member's_sign": {"agree": 4, "disagree": 0}, "on_each_pair's_order": {"agree": 4, "disagree": 0, "too_close_to_tell": 2}}, "HSE06-D3(BJ) against r²SCAN+rVV10": {"on_each_member's_sign": {"agree": 4, "disagree": 0}, "on_each_pair's_order": {"agree": 6, "disagree": 0}, "mean_difference": 0.15, "mean_absolute_difference_as_percent_of_the_mean_size": 14.9, "mean_absolute_difference_in_changes_between_members_as_percent_of_their_mean_size": 0.0}, "rev-vdW-DF2 against r²SCAN+rVV10": {"on_each_member's_sign": {"agree": 4, "disagree": 0}, "on_each_pair's_order": {"agree": 6, "disagree": 0}, "mean_difference": 0.015, "mean_absolute_difference_as_percent_of_the_mean_size": 2.0, "mean_absolute_difference_in_changes_between_members_as_percent_of_their_mean_size": 10.3}, "CCSD(T) on a cluster against r²SCAN+rVV10": {"on_each_member's_sign": {"agree": 4, "disagree": 0}, "on_each_pair's_order": {"agree": 6, "disagree": 0}, "mean_difference": 0.28, "mean_absolute_difference_as_percent_of_the_mean_size": 27.7, "mean_absolute_difference_in_changes_between_members_as_percent_of_their_mean_size": 16.8}, "RPBE against r²SCAN+rVV10": {"on_each_member's_sign": {"agree": 4, "disagree": 0}, "on_each_pair's_order": {"agree": 4, "disagree": 0, "too_close_to_tell": 2}, "mean_difference": 0.593, "mean_absolute_difference_as_percent_of_the_mean_size": 58.7, "mean_absolute_difference_in_changes_between_members_as_percent_of_their_mean_size": 48.1}, "ωB97M-V on a cluster against r²SCAN+rVV10": {"on_each_member's_sign": {"agree": 4, "disagree": 0}, "on_each_pair's_order": {"agree": 6, "disagree": 0}, "mean_difference": 0.21, "mean_absolute_difference_as_percent_of_the_mean_size": 20.8, "mean_absolute_difference_in_changes_between_members_as_percent_of_their_mean_size": 7.5}}}, {"quantity": "the adsorption energy, in eV", "methods_and_checks": ["Plane-wave PAW DFT on slabs in VASP 6.6.1, with no zero-point terms. A learned potential proposed the structures, r²SCAN+rVV10 converged them, and any other method is a single point on those. Where 17 saddles from the same search were set against experiments, mostly for small molecules on silicon and metals, r²SCAN+rVV10's energy from the gas was off by 0.38 eV on average (70% of their mean size), and too low in 16. Against seven measured activation energies of eliminations from silanes, halodisilanes and germanes in the gas, r²SCAN+rVV10 with zero-point terms was off by 0.18 eV on average (8%), and missed our mark on the changes between like reactions (0.28 eV off, or about 100% of their mean size). On those molecules ωB97M-V (7%) and CCSD(T) (5%) met our marks. The highest step of one atom's removal didn't predict the measured activation energies of eight whole etches of Si and SiO₂, and missed our mark. Three of those, all by halogens or their atoms, had a stage for which no path to a stable product was found, and the other five were off by 0.8 eV on average (about 80%). These checks, and any counts of repeated searches, are from calculations in our DFT code, another code. The quickest 26 of 28 steps that were searched afresh in both codes had the same sort of outcome, though in one a search found only a part of the path. Their r²SCAN+rVV10 barriers and other energies differed by a mean 0.018 eV (under 2%), and by at most 0.05 eV but for two reaction energies (0.13 and 0.28 eV), whose searches probably found different products. The other 2 weren't compared. RPBE has no dispersion term, so can put a state that dispersion binds, as it does a large adsorbed molecule, far too high. The methods' agreement is therefore also counted without it. A value “on a cluster” is a hybrid's on the slab, corrected to the named method on a cluster that is cut from it, and so isn't independent of that hybrid's."], "members": [{"member": "0, (*N)₂(*NH)SiF, bond to *N (a back bond)", "note": "Its own record lists a doubt.", "r²SCAN+rVV10": -0.45, "CCSD(T) on a cluster": -0.36, "HSE06-D3(BJ)": -0.39, "rev-vdW-DF2": -0.39, "RPBE": -0.06, "ωB97M-V on a cluster": -0.38}, {"member": "0, (*N)₂(*NH)SiF, bond to *NH (a back bond)", "note": "Its own record lists a doubt. The bond may stay as a dative one, so this is an addition across it.", "r²SCAN+rVV10": -0.45, "CCSD(T) on a cluster": -0.36, "HSE06-D3(BJ)": -0.39, "rev-vdW-DF2": -0.39, "RPBE": -0.05, "ωB97M-V on a cluster": -0.37}, {"member": "1, (*N)₂SiF₂, bond to *N (a back bond)", "note": "Its own record lists a doubt. In its product the site's dative bond has parted too.", "r²SCAN+rVV10": -0.43, "CCSD(T) on a cluster": -0.37, "HSE06-D3(BJ)": -0.37, "rev-vdW-DF2": -0.37, "RPBE": -0.1, "ωB97M-V on a cluster": -0.38}, {"member": "2, (*N)SiF₃, bond to *N (a back bond)", "note": "Its own record lists a doubt.", "r²SCAN+rVV10": -0.49, "CCSD(T) on a cluster": -0.43, "HSE06-D3(BJ)": -0.44, "rev-vdW-DF2": -0.44, "RPBE": -0.11, "ωB97M-V on a cluster": -0.44}], "agreement": {"margin": 0.03, "all methods but CCSD(T) on a cluster and RPBE and ωB97M-V on a cluster": {"on_each_member's_sign": {"agree": 4, "disagree": 0}, "on_each_pair's_order": {"agree": 3, "disagree": 0, "too_close_to_tell": 3}}, "all methods": {"on_each_member's_sign": {"agree": 4, "disagree": 0}, "on_each_pair's_order": {"agree": 2, "disagree": 0, "too_close_to_tell": 4}}, "HSE06-D3(BJ) against r²SCAN+rVV10": {"on_each_member's_sign": {"agree": 4, "disagree": 0}, "on_each_pair's_order": {"agree": 3, "disagree": 0, "too_close_to_tell": 3}, "mean_difference": 0.0575, "mean_absolute_difference_as_percent_of_the_mean_size": 12.6, "mean_absolute_difference_in_changes_between_members_as_percent_of_their_mean_size": null}, "rev-vdW-DF2 against r²SCAN+rVV10": {"on_each_member's_sign": {"agree": 4, "disagree": 0}, "on_each_pair's_order": {"agree": 3, "disagree": 0, "too_close_to_tell": 3}, "mean_difference": 0.0575, "mean_absolute_difference_as_percent_of_the_mean_size": 12.6, "mean_absolute_difference_in_changes_between_members_as_percent_of_their_mean_size": null}, "CCSD(T) on a cluster against r²SCAN+rVV10": {"on_each_member's_sign": {"agree": 4, "disagree": 0}, "on_each_pair's_order": {"agree": 3, "disagree": 0, "too_close_to_tell": 3}, "mean_difference": 0.075, "mean_absolute_difference_as_percent_of_the_mean_size": 16.5, "mean_absolute_difference_in_changes_between_members_as_percent_of_their_mean_size": null}, "RPBE against r²SCAN+rVV10": {"on_each_member's_sign": {"agree": 4, "disagree": 0}, "on_each_pair's_order": {"agree": 2, "disagree": 0, "too_close_to_tell": 4}, "mean_difference": 0.375, "mean_absolute_difference_as_percent_of_the_mean_size": 82.4, "mean_absolute_difference_in_changes_between_members_as_percent_of_their_mean_size": null}, "ωB97M-V on a cluster against r²SCAN+rVV10": {"on_each_member's_sign": {"agree": 4, "disagree": 0}, "on_each_pair's_order": {"agree": 3, "disagree": 0, "too_close_to_tell": 3}, "mean_difference": 0.0625, "mean_absolute_difference_as_percent_of_the_mean_size": 13.7, "mean_absolute_difference_in_changes_between_members_as_percent_of_their_mean_size": null}}}, {"quantity": "the reaction energy, in eV", "methods_and_checks": ["Plane-wave PAW DFT on slabs in VASP 6.6.1, with no zero-point terms. A learned potential proposed the structures, r²SCAN+rVV10 converged them, and any other method is a single point on those. Where 17 saddles from the same search were set against experiments, mostly for small molecules on silicon and metals, r²SCAN+rVV10's energy from the gas was off by 0.38 eV on average (70% of their mean size), and too low in 16. Against seven measured activation energies of eliminations from silanes, halodisilanes and germanes in the gas, r²SCAN+rVV10 with zero-point terms was off by 0.18 eV on average (8%), and missed our mark on the changes between like reactions (0.28 eV off, or about 100% of their mean size). On those molecules ωB97M-V (7%) and CCSD(T) (5%) met our marks. The highest step of one atom's removal didn't predict the measured activation energies of eight whole etches of Si and SiO₂, and missed our mark. Three of those, all by halogens or their atoms, had a stage for which no path to a stable product was found, and the other five were off by 0.8 eV on average (about 80%). These checks, and any counts of repeated searches, are from calculations in our DFT code, another code. The quickest 26 of 28 steps that were searched afresh in both codes had the same sort of outcome, though in one a search found only a part of the path. Their r²SCAN+rVV10 barriers and other energies differed by a mean 0.018 eV (under 2%), and by at most 0.05 eV but for two reaction energies (0.13 and 0.28 eV), whose searches probably found different products. The other 2 weren't compared. RPBE has no dispersion term, so can put a state that dispersion binds, as it does a large adsorbed molecule, far too high. The methods' agreement is therefore also counted without it. A value “on a cluster” is a hybrid's on the slab, corrected to the named method on a cluster that is cut from it, and so isn't independent of that hybrid's."], "members": [{"member": "0, (*N)₂(*NH)SiF, bond to *N (a back bond)", "note": "Its own record lists a doubt. It's to the lowest product found, which is at another bond or site than the path. The path's own is +0.65 eV in r²SCAN+rVV10.", "r²SCAN+rVV10": 0.01, "HSE06-D3(BJ)": 0.16, "rev-vdW-DF2": 0.12, "RPBE": 0.52}, {"member": "0, (*N)₂(*NH)SiF, bond to *NH (a back bond)", "note": "Its own record lists a doubt. The bond may stay as a dative one, so this is an addition across it.", "r²SCAN+rVV10": 0.54, "CCSD(T) on a cluster": 0.7, "HSE06-D3(BJ)": 0.68, "rev-vdW-DF2": 0.59, "RPBE": 1.23, "ωB97M-V on a cluster": 0.66}, {"member": "1, (*N)₂SiF₂, bond to *N (a back bond)", "note": "Its own record lists a doubt. It's to the lowest product found. The path's own is -1.24 eV in r²SCAN+rVV10. The lowest product also has Si85–N99 parted, which its energy includes.", "r²SCAN+rVV10": -1.42, "HSE06-D3(BJ)": -1.23, "rev-vdW-DF2": -1.22, "RPBE": -1.19}, {"member": "2, (*N)SiF₃, bond to *N (a back bond)", "note": "Its own record lists a doubt.", "r²SCAN+rVV10": -0.42, "CCSD(T) on a cluster": -0.44, "HSE06-D3(BJ)": -0.41, "rev-vdW-DF2": -0.47, "RPBE": -0.99, "ωB97M-V on a cluster": -0.42}], "agreement": {"margin": 0.03, "all methods but RPBE and CCSD(T) on a cluster and ωB97M-V on a cluster": {"on_each_member's_sign": {"agree": 3, "disagree": 0, "too_close_to_tell": 1}, "on_each_pair's_order": {"agree": 6, "disagree": 0}}, "all methods": {"on_each_member's_sign": {"agree": 3, "disagree": 0, "too_close_to_tell": 1}, "on_each_pair's_order": {"agree": 6, "disagree": 0}}, "HSE06-D3(BJ) against r²SCAN+rVV10": {"on_each_member's_sign": {"agree": 3, "disagree": 0, "too_close_to_tell": 1}, "on_each_pair's_order": {"agree": 6, "disagree": 0}, "mean_difference": 0.122, "mean_absolute_difference_as_percent_of_the_mean_size": 20.5, "mean_absolute_difference_in_changes_between_members_as_percent_of_their_mean_size": 8.7}, "rev-vdW-DF2 against r²SCAN+rVV10": {"on_each_member's_sign": {"agree": 3, "disagree": 0, "too_close_to_tell": 1}, "on_each_pair's_order": {"agree": 6, "disagree": 0}, "mean_difference": 0.0775, "mean_absolute_difference_as_percent_of_the_mean_size": 17.2, "mean_absolute_difference_in_changes_between_members_as_percent_of_their_mean_size": 12.8}, "RPBE against r²SCAN+rVV10": {"on_each_member's_sign": {"agree": 3, "disagree": 0, "too_close_to_tell": 1}, "on_each_pair's_order": {"agree": 6, "disagree": 0}, "mean_difference": 0.215, "mean_absolute_difference_as_percent_of_the_mean_size": 83.7, "mean_absolute_difference_in_changes_between_members_as_percent_of_their_mean_size": 64.3}, "CCSD(T) on a cluster against r²SCAN+rVV10": {"on_each_member's_sign": {"agree": 2, "disagree": 0}, "on_each_pair's_order": {"agree": 1, "disagree": 0}, "mean_difference": 0.07, "mean_absolute_difference_as_percent_of_the_mean_size": 18.7, "mean_absolute_difference_in_changes_between_members_as_percent_of_their_mean_size": 18.7}, "ωB97M-V on a cluster against r²SCAN+rVV10": {"on_each_member's_sign": {"agree": 2, "disagree": 0}, "on_each_pair's_order": {"agree": 1, "disagree": 0}, "mean_difference": 0.06, "mean_absolute_difference_as_percent_of_the_mean_size": 12.5, "mean_absolute_difference_in_changes_between_members_as_percent_of_their_mean_size": 12.5}}}]}